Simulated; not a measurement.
{"formula": "FeNiP6", "space_group": "C2/m", "property": "surface energy and work function", "of": {"face": "(1 1 0)", "terminations": ["P, with 2 P at 0.32 Å beneath it as cut", "2 P, with FeNiP2 at 0.83 Å beneath it as cut"]}, "method": {"name": "r²SCAN on a slab", "program": "dft", "known_error": "In our r²SCAN tests, work functions were 0.2 eV too low on average and up to 0.7 (37 faces of 16 crystals), and five elements' mean surface energies within 21% of measurement; compounds' are untested."}, "notes": ["The slab has no spin, so any moment that Fe or Ni would take up at the face is left out.", "The surface stress is rough: in our test on one face of a metal, it went from 0.8 to 1.9 N/m with the mesh and the thickness.", "The slab's two sides differ, so its energy and stress are their means, and any pair of numbers is in the order of the terminations.", "The slab is bare and stoichiometric. A learned potential (PET-OMat) chose its cut and starting positions, from which r²SCAN relaxed it, with its middle held. A reconstruction may have been missed, and no other thickness was tried."], "values": {"mean_surface_energy_J_per_m2": 1.52, "work_function_eV": [5.09, 5.15], "mean_tensile_surface_stress_averaged_over_directions_N_per_m": -0.5, "outer_atoms_move_out_from_slab_middle_A": [{"P": -0.33}, {"P": -0.11}]}, "structure": {"cell": {"a": 10.913, "b": 7.736, "c": 7.725, "beta": 134.89}, "sites": [["Fe", "4e", 0.25, 0.25, 0], ["Ni", "4f", 0.25, 0.25, 0.5], ["P", "4i", 0.1471, 0, 0.5032], ["P", "4i", 0.1559, 0, 0.8025], ["P", "8j", 0.0056, 0.3549, 0.6568], ["P", "8j", 0.1449, 0.1512, 0.1397]], "relaxed_in": "r²SCAN", "starting_structure": "a calculated one from the Materials Project", "slab": {"atoms": 32, "thickness_A": 10.9, "surface_cell": {"a": 6.7, "b": 6.69, "gamma": 109.5}}}, "ground_state": {"method": "r²SCAN", "program": "dft", "energy_above_hull_meV_per_atom": 0, "magnetic_order": "none"}, "notes_on_the_results": {"notes": ["The cut breaks 4.7 Fe–P (2.20 to 2.22 Å), 4.7 Ni–P (2.25 to 2.27 Å) and 4.7 P–P (2.24 to 2.34 Å) bonds per nm², for the two new faces together.", "Another cut of this face gives 1.54 J/m², as the mean of its two sides."]}, "run_times": {"this_property": ["The learned potential PET-OMat, first guess at the structure, which DFT may not use (16 atoms): 10 s on 4 vCPUs (AMD EPYC).", "The learned potential PET-OMat, screening and relaxations of candidate slabs, 4 runs (at most 112 atoms): from 62 s (1 face) to 4.8 min (14 faces) on 16 vCPUs, summing to 9.6 min.", "r²SCAN relaxation in a fixed cell, 5 runs (cell with vacuum): from 86 s (48 atoms, 25 k-points, 6 steps) to 5.4 min (64 atoms, 20 k-points, 7 steps) on 16 vCPUs (Intel Xeon), summing to 13 min.", "r²SCAN single point, 10 runs: from 24 s (16 atoms, 972 k-points) to 3.7 min (32 atoms, 540 k-points) on 16 vCPUs (Intel Xeon), summing to 19 min.", "Together these used 11 vCPU-hours.", "These runs were for 5 cuts of its faces together."]}}